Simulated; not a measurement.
{"formula": "CaSc2Au4Al", "space_group": "R-3m", "property": "optical response and colour of a metal", "method": {"name": "r²SCAN", "program": "dft", "known_error": "In our tests on 21 metals, its reflectance near 633 nm missed the measured one by 4 percentage points in the median, but by 19 to 28 in copper, TiN and AuAl₂, and in an earlier test by 38 in VN."}, "notes": ["The spectrum is that of independent particles, without local fields or spin–orbit coupling. The free electrons' damping isn't calculated, but taken as 0.1 eV. The transitions between bands are smeared by 0.1 eV, and their lifetimes, which would smooth peaks and dips, are left out.", "A reflectance is a flat surface's at normal incidence, and the colour is that of its mirror reflection in daylight. They and ε are means over polarisations. The film is free-standing and has that mean ε, and the sunlight is AM1.5G. The sphere is far smaller than the wavelength, and a value for a range is a mean over photon energy.", "r²SCAN puts the filled d bands of Au too high, so any transitions from them begin too low, in a true metal by some tenths of an eV.", "The lowest plasmon is taken as the first energy at which ε₁ rises through zero with an ε₂ under 2, or under 5 if that zero is sharp. The strongest peak of energy loss can lie far higher. Over 8 eV ε₁ often grazes zero, so the plasmon can be many eV wide, and another zero could have counted. Its energy hasn't been tested against measurement."], "values": {"unscreened_plasma_energy_of_free_electrons_eV": 3.44, "least_unscreened_plasma_energy_over_polarisations_eV": 3.37, "polarisation_of_plasmon_and_onset": "none, as they are those of the mean ε", "lowest_plasmon_eV": 12.05, "interband_onset_eV": null, "reflectance_percent": {"450 nm": 48, "550 nm": 59, "633 nm": 62, "650 nm": 62}, "permittivity_at_633_nm": {"ε1": -8.1, "ε2": 18}, "interband_ε2": {"0.5 eV": 48, "0.75 eV": 57, "1 eV": 54, "1.25 eV": 38, "1.5 eV": 24, "2 eV": 17, "3 eV": 9.4, "5 eV": 6.7}, "plasmonic_quality_−ε1/ε2_at_633_nm": 0.45, "colour_CIELAB": {"L*": 81, "a*": -1, "b*": 10, "C*": 10}, "sunlight_absorbed_by_an_opaque_piece_percent": 38, "daylight_through_a_10_nm_film_percent": 30, "width_of_hyperbolic_range_eV": 0.0, "absorption_of_a_small_sphere_in_water_um2_per_um3": {"400 to 700 nm": 22, "700 to 1350 nm": 4.6}, "mean_interband_ε2_from_800_to_2500_nm": 45}, "structure": {"cell": {"a": 4.678, "c": 24.953}, "sites": [["Ca", "3a", 0, 0, 0], ["Sc", "6c", 0, 0, 0.2434], ["Au", "6c", 0, 0, 0.1273], ["Au", "6c", 0, 0, 0.3945], ["Al", "3b", 0, 0, 0.5]], "relaxed_in": "r²SCAN", "starting_structure": "a calculated one from the Alexandria database"}, "ground_state": {"method": "r²SCAN", "program": "dft", "energy_above_hull_meV_per_atom": 89, "magnetic_order": "none"}, "notes_on_the_results": {"notes": ["The free electrons' plasma energy is 3.44 eV (3.4 across c and 3.6 along c). The mean ε₁ first rises through zero at 0.55 eV, but with an ε₂ of 54 that is too damped to count as a plasmon. The lowest zero that is sharp, or has little loss, is the plasmon at 12.05 eV.", "Up to 8 eV, the mean ε₂ of the transitions between bands has local peaks of 7.8 at 4.8 eV and 7.6 at 6.2 eV. It is already over 1 at 0.3 eV, the lowest energy that is looked at, so no onset is given. A clear window, in which it stays under 1 just above the plasmon, is looked for only where the plasmon lies under 5 eV.", "At 633 nm, depending on the polarisation, it reflects 61% across c and 65% along c, a contrast of 4 points.", "Between 0.5 and 5 eV, a small sphere of it in water absorbs with its most prominent peak at 4.00 eV, where its cross-section for each volume is 63 μm² per μm³ and ε is −2.3 + 4.7i for the polarisation that absorbs most. The sphere's plasmon needs ε₁ near −3.5 and a small ε₂.", "From 3.97 eV to 4.38 eV, ε₁ is negative for one polarisation and positive for another, and that is the widest of several such stretches. But to count as hyperbolic it has to be larger in size than ε₂ in both, and no such range is 0.05 eV wide. Within that stretch it comes nearest at 4.26 eV, where ε is 1.1 + 5.8i across c and −0.79 + 4.2i along c."]}, "run_times": {"this_property": ["r²SCAN single point with independent-particle optics (8 atoms, 400 k-points, 117 bands, k·p interpolation between the k-points): 1.7 min on 4 vCPUs (Intel Xeon)."]}}